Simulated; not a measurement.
{"formula": "Ba5In4Te4Se7", "space_group": "Imm2", "property": "refractive index and optical absorption", "method": {"name": "r²SCAN+rVV10 by independent particles, moved to HSE06's gap, without excitons, local fields, phonons or spin–orbit coupling", "program": "dft", "known_error": "In our tests on 54 crystals with direct gaps over 1.2 eV, it missed the refractive index measured below the gap by 3% on average, while Abbe numbers were about a quarter too high, and absorption near the edge was often only half the measured."}, "notes": ["If p, d or f levels of Te form a band edge, spin–orbit coupling mixes them, which can shrink the spread between polarisations.", "The onsets share the error of HSE06's gap. In our tests on 150 semiconductors to which it gave 1 to 4 eV, HSE06 missed the measured gap by 0.3 eV on average, and was up to about 1 eV too narrow in ionic ones.", "The remaining notes are on the crystal's structure and ground state.", "The gap in r²SCAN+rVV10 is typically 20 to 30% too narrow, by our tests."], "caution": "Some of these results are doubtful; see the notes after them.", "structure": {"cell": {"a": 4.471, "b": 39.996, "c": 7.602}, "sites": [["Ba", "2a", 0, 0, 0], ["Ba", "4d", 0, 0.1145, 0.1456], ["Ba", "4d", 0, 0.1877, 0.6453], ["In", "4d", 0, 0.3005, 0.6178], ["In", "4d", 0, 0.444, 0.0077], ["Te", "4d", 0, 0.0907, 0.6391], ["Te", "4d", 0, 0.2409, 0.0494], ["Se", "2b", 0, 0.5, 0.1811], ["Se", "4d", 0, 0.3405, 0.8785], ["Se", "4d", 0, 0.3476, 0.3851], ["Se", "4d", 0, 0.4468, 0.6667]], "relaxed_in": "r²SCAN+rVV10", "starting_structure": "a guess, made by putting other elements into another crystal's structure, and relaxing or resizing it with learned potentials"}, "values": {"refractive_index_at_long_wavelengths": 2.54, "electronic_permittivity": 6.43, "refractive_index_at_589_nm": 2.88, "refractive_index_at_589_nm_by_polarisation": {"along a": 3.02, "along b": 2.88, "along c": 2.73}, "birefringence_at_long_wavelengths": 0.118, "birefringence_at_589_nm": 0.293, "abbe_number": null, "onset_of_direct_absorption_at_1_per_μm_eV": 2.03, "onset_above_band_gap_eV": 0.2, "onset_of_direct_absorption_at_10_per_μm_eV": 2.88, "direct_absorption_at_589_nm_per_μm": 2.1, "efficiency_of_an_ideal_solar_cell_0.5_μm_thick_by_direct_absorption_percent": 21.2}, "ground_state": {"method": "r²SCAN+rVV10", "program": "dft", "energy_above_hull_meV_per_atom": 1, "magnetic_order": "none"}, "notes_on_the_results": {"notes": ["Every transition is moved up by 0.38 eV, which makes the least direct gap 1.83 eV, as in HSE06. That is also its band gap.", "The transition across r²SCAN+rVV10's least direct gap, at Γ, is allowed: its Kane energy 2|p|²/m is 1.05 eV, as a mean over polarisations (0.00 along a, 0.00 along b and 3.2 along c).", "Some polarisation reaches 1 per μm at 1.87 eV, and at 2.05 eV all of them do, a spread of 0.18 eV. By axis, it is first reached at 2.05 eV along a, 2.03 eV along b and 1.87 eV along c.", "Up to 9 eV, the mean ε₂, smoothed by 0.1 eV, has a peak of 9.6 at 5.5 eV.", "Light of 589 nm lies above the direct gap, so the index there is the real part of a complex one, which we haven't tested and which can change fast with the wavelength. The mean index rises by 0.1807 from 656 to 486 nm, for an Abbe number of 10.4, which doesn't count, since the crystal absorbs at or near those wavelengths.", "Sunlight (AM1.5G) offers 18.9 mA/cm² above the band gap of 1.83 eV, of which a film 500 nm thick on a mirror, with no reflection at its front, absorbs 15.2. With only the radiative loss of a perfect absorber with that gap, a film's efficiency would be 21.2%.", "Spin–orbit coupling, which is left out, narrows the least direct gap by 0.13 eV, and may move the onsets by as much."]}, "run_times": {"this_property": ["HSE06 single point with band energies (20 atoms, 15 k-points, bands at 5 k-points): 60 s on 32 vCPUs (AMD EPYC).", "r²SCAN+rVV10 single point with independent-particle optics (20 atoms, 40 k-points, 20-point k-mesh for the optics, 280 bands, k·p interpolation between the k-points): 3.4 min on 4 vCPUs (AMD EPYC).", "r²SCAN+rVV10 single point with independent-particle optics (20 atoms, 40 k-points, 1 k-point for the optics, 58 empty bands): 54 s on 16 vCPUs (AMD EPYC).", "Together these used 60 vCPU-minutes."]}}